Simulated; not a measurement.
{"material": "amorphous As₃₃Te₅₇S₁₀", "family": "selector and phase-change alloys", "design": {"base": "Te", "second": "S", "second_percent": 10, "third": "As", "third_percent": 33, "fourth": null, "fourth_percent": 0}, "nominal_atomic_percent": {"As": 33.0, "S": 10.0, "Te": 57.0}, "method": "One cell of this glass, which learned potentials quenched from the melt and DFT then relaxed. One cell's values scatter about the glass's. The melts were cooled under a load, which was chosen to bring six trial glasses near their measured densities. So fast a quench leaves more disorder than a real glass has, and the composition may really crystallise or unmix. VASP then calculated the cells in r²SCAN+rVV10 at one k-point, without spin. A cell counts as relaxed if no force is over 0.15 eV/Å. A learned potential proposes how the ions follow a strain or a field, and directions in which it slides are pinned. That can leave one cell's modulus a fifth too high. The moduli are Voigt's averages, an upper bound. Neighbours are counted within 0.4 Å of the sum of their covalent radii but not across four-membered rings, and their means are over the atoms. The mean bond length averages each kind of bond's median. The formation energy is from the elements' crystals and molecules, whose runs had their own cutoff and k-meshes, with no correction. The electrons' responses are plain r²SCAN's. The spectrum is of independent electrons on a finer mesh, with the empty bands raised by HSE06's shift. Tauc's line is fitted where α is 100,000 to 400,000 per cm. The index is at 1550 nm, from that spectrum alone. The index leaves out the defects' absorption, below the Tauc gap or under 0.25 eV in r²SCAN. A nearly gapless cell's index can be a fifth from the others'.", "check_against_measurements": {"summary": "Against measurements on chalcogenide films and glasses, this method's mean error, and its root-mean-square error in a change, were: density 3% low and 4% (32 cases, and 1 with no value); Young's modulus 14% low and 20% (32 cases); index 7% high and 11% (18 cases); dielectric constant κ 4% high and 24% (8 cases, and 2 with no value); Tauc gap 22% low and 29% (27 cases). Over amorphous materials of all sorts, they were 1% high and 2% for 50 bond lengths, and 1% high and 13% for 53 coordination numbers. Between like materials the Tauc gap did no better than predicting no change. There were too few cases to judge dielectric constant κ. No formation energy or thermal conductivity was compared.", "properties": {"density": {"bar": "met", "least_change_taken_as_resolved": "10%"}, "Young's modulus": {"bar": "missed, with an error in a change of 20%, against a bar of 13% and 44% for predicting no change", "least_change_taken_as_resolved": "22%"}, "refractive index": {"bar": "missed, with an error in a change of 11%, against a bar of 3.5% and 22% for predicting no change", "least_change_taken_as_resolved": "13%"}, "mean bond length": {"bar": "missed, with an error in a change of 2.7% among films, against a bar of 2% and 22% for predicting no change", "least_change_taken_as_resolved": "4%"}, "mean coordination number": {"bar": "missed, with an error in a change of 13% (15% among films), against a bar of 10% and 69% for predicting no change", "least_change_taken_as_resolved": "17%"}}, "failed": {"Tauc gap, between like materials": "an error in a change of 29%, against a bar of 9% and 24% for predicting no change"}}, "atoms_in_the_cell": {"As": 32, "S": 10, "Te": 56}, "density_g_per_cm3": 5.178, "youngs_modulus_gpa": 21.294, "mean_coordination": 2.449, "mean_bond_length_angstrom": 2.641, "formation_energy_ev_per_atom": 0.086, "refractive_index": 4.559, "tauc_gap_ev": 0.716, "bulk_modulus_gpa": 15.463, "shear_modulus_gpa": 8.38, "hse06_gap_between_levels_at_gamma_ev": 0.355, "failures": ["It gave no response to a field. Its gap in r²SCAN is under 0.25 eV, which is too narrow for a finite field."], "structure_from_the_learned_potential": {"cubic_cell_side_angstrom": 14.488, "positions_angstrom": {"As": [[11.746, 14.308, 5.696], [7.284, 11.192, 12.236], [7.437, 12.59, 5.357], [8.043, 9.148, 4.499], [3.113, 3.325, 10.958], [1.616, 10.775, 13.608], [1.715, 5.09, 0.648], [12.284, 10.039, 3.386], [3.576, 2.119, 8.837], [3.292, 12.96, 10.184], [13.324, 8.32, 5.997], [10.965, 2.512, 10.927], [14.421, 10.122, 10.629], [8.313, 9.412, 10.872], [9.074, 2.233, 9.354], [9.642, 6.027, 10.056], [1.603, 1.114, 4.175], [2.604, 9.798, 8.526], [7.987, 4.204, 10.452], [9.313, 10.962, 5.602], [4.042, 10.672, 14.139], [11.686, 4.678, 9.888], [10.669, 3.981, 1.458], [14.277, 7.84, 9.609], [3.989, 7.166, 13.331], [10.97, 1.558, 2.053], [9.968, 10.055, 14.283], [6.069, 1.028, 10.131], [12.655, 4.587, 13.249], [10.435, 9.06, 12.061], [9.147, 2.079, 5.424], [7.499, 10.155, 14.463]], "S": [[0.875, 11.229, 8.888], [1.332, 8.028, 7.932], [1.763, 9.422, 11.769], [11.404, 8.5, 4.789], [8.203, 0.605, 10.704], [9.666, 0.085, 6.5], [12.932, 4.278, 0.933], [3.882, 5.22, 14.465], [5.239, 13.704, 11.147], [3.951, 8.611, 0.613]], "Te": [[0.902, 8.0, 2.884], [14.428, 13.988, 0.48], [7.41, 6.756, 1.247], [3.287, 10.469, 6.042], [14.397, 13.822, 3.317], [4.964, 2.677, 4.525], [14.178, 6.782, 12.865], [9.431, 11.103, 9.196], [4.98, 7.194, 3.203], [3.464, 13.682, 1.425], [8.509, 1.167, 2.955], [7.418, 0.139, 14.07], [6.714, 1.803, 6.5], [2.74, 7.715, 5.015], [12.302, 12.406, 7.432], [1.457, 2.524, 0.113], [5.527, 2.984, 11.969], [7.559, 3.965, 1.742], [14.093, 10.83, 5.252], [9.986, 6.504, 12.653], [11.174, 3.986, 7.405], [7.154, 8.389, 6.84], [13.184, 1.77, 7.031], [11.295, 4.711, 3.916], [12.164, 12.486, 0.21], [12.1, 14.265, 9.617], [0.025, 3.353, 4.204], [6.057, 10.784, 3.934], [6.209, 4.738, 8.573], [9.245, 6.551, 6.872], [2.717, 5.804, 10.112], [4.349, 13.97, 4.029], [10.409, 11.88, 3.408], [13.347, 8.549, 0.362], [1.681, 0.541, 9.773], [4.788, 1.181, 0.042], [9.551, 3.162, 13.075], [10.691, 7.92, 1.214], [2.35, 4.489, 3.164], [5.488, 7.04, 9.994], [0.856, 14.315, 6.334], [4.898, 10.212, 11.654], [5.579, 5.477, 5.32], [0.45, 4.425, 8.782], [7.317, 12.468, 1.341], [10.914, 12.316, 11.257], [4.044, 13.193, 7.181], [12.103, 8.559, 8.327], [1.175, 10.756, 2.649], [10.717, 0.473, 14.118], [6.613, 12.343, 7.862], [2.354, 3.509, 7.018], [14.45, 2.853, 12.325], [6.619, 6.795, 12.958], [8.479, 5.169, 4.437], [1.761, 13.148, 12.509]]}}, "structure_relaxed_by_dft": {"cubic_cell_side_angstrom": 14.679, "positions_angstrom": {"As": [[11.828, 14.665, 5.925], [7.251, 11.375, 12.263], [7.786, 12.726, 5.707], [8.251, 9.329, 4.744], [2.964, 3.296, 10.908], [1.498, 10.675, 13.577], [1.694, 5.154, 0.593], [12.408, 10.402, 3.176], [3.855, 2.411, 8.719], [3.407, 13.131, 9.825], [13.591, 8.496, 5.758], [10.96, 2.361, 11.226], [14.522, 10.142, 10.52], [8.42, 9.646, 10.889], [9.008, 2.206, 9.743], [9.796, 5.948, 10.31], [1.6, 1.291, 4.216], [2.513, 9.558, 8.603], [8.014, 4.255, 10.852], [9.688, 11.079, 5.742], [3.932, 10.827, 14.165], [11.778, 4.468, 10.181], [10.839, 3.871, 1.639], [14.202, 7.881, 9.468], [3.899, 7.271, 13.508], [11.312, 1.502, 2.281], [10.078, 10.451, 14.18], [6.062, 1.007, 10.353], [12.609, 4.737, 13.357], [10.525, 9.173, 12.095], [9.27, 2.108, 5.556], [7.592, 10.247, 14.432]], "S": [[0.908, 11.147, 8.781], [1.163, 7.882, 7.877], [1.626, 9.352, 11.718], [11.71, 8.673, 4.459], [8.119, 0.633, 11.18], [9.772, 0.222, 6.812], [12.806, 4.824, 0.875], [3.859, 5.291, 14.603], [5.09, 13.832, 11.168], [4.044, 8.814, 0.571]], "Te": [[1.042, 8.016, 3.045], [0.576, 13.78, 0.343], [7.5, 6.805, 1.188], [3.609, 10.159, 6.255], [14.42, 14.224, 3.638], [5.207, 2.813, 4.685], [14.007, 7.016, 12.861], [9.711, 11.362, 9.351], [5.173, 7.299, 3.253], [3.648, 13.729, 2.106], [8.805, 1.076, 3.081], [7.026, 0.045, 14.324], [6.862, 1.941, 6.703], [2.929, 7.546, 5.139], [12.5, 12.762, 7.614], [1.136, 2.599, 0.234], [5.266, 2.808, 12.202], [7.793, 4.097, 1.627], [14.27, 11.079, 5.192], [9.943, 6.696, 12.861], [11.133, 3.83, 7.688], [7.725, 8.588, 7.21], [13.264, 1.967, 7.248], [11.481, 4.753, 4.026], [12.638, 12.848, 0.449], [12.303, 14.664, 9.805], [0.145, 3.52, 4.199], [6.31, 11.031, 4.259], [6.349, 4.823, 8.808], [9.724, 6.658, 6.875], [2.616, 5.834, 10.314], [5.463, 14.545, 4.026], [10.548, 12.231, 3.523], [13.538, 8.689, 0.325], [1.895, 0.581, 9.292], [4.272, 0.739, 14.664], [9.665, 3.232, 13.503], [10.86, 8.514, 1.138], [2.444, 4.619, 3.08], [5.391, 7.075, 10.169], [0.924, 14.567, 6.379], [4.849, 10.346, 11.752], [5.872, 5.773, 5.513], [0.448, 4.254, 8.969], [7.177, 12.466, 1.213], [11.12, 12.672, 11.419], [4.308, 13.074, 7.301], [12.274, 8.98, 8.006], [1.358, 10.707, 2.975], [11.079, 0.466, 14.549], [6.97, 12.432, 8.238], [2.403, 3.744, 7.066], [14.451, 2.916, 12.565], [6.515, 6.878, 12.997], [8.672, 5.196, 4.639], [1.21, 12.983, 12.424]]}}, "run_times": ["melt and quench on a learned NEP in LAMMPS, and an anneal on PET-MAD-S 1.6, 6 runs (98 to 102 atoms): 960 to 1,021 s each on 4 vCPUs (AMD EPYC).", "r²SCAN+rVV10 relaxation in VASP, 6 runs (98 to 102 atoms): 1,030 to 2,828 s each on 16 vCPUs (AMD EPYC, Intel Xeon).", "r²SCAN response to a field in VASP (98 atoms): 6,252 s on 16 vCPUs (AMD EPYC).", "r²SCAN+rVV10 elastic constants in VASP, 6 runs (98 to 102 atoms): 851 to 1,476 s each on 16 vCPUs (AMD EPYC, Intel Xeon).", "HSE06 levels in VASP, 4 runs (98 to 102 atoms): 198 to 253 s each on 16 vCPUs (AMD EPYC, Intel Xeon).", "r²SCAN optical spectrum in VASP, 4 runs (98 to 102 atoms): 707 to 824 s each on 16 vCPUs (AMD EPYC, Intel Xeon).", "r²SCAN response to a field in VASP, with no result, 3 runs: 128 to 12,545 s each on 16 vCPUs (AMD EPYC)."]}